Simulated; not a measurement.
{"formula": "V(CO3)2", "space_group": "P2_1/c", "property": "infrared spectrum", "method": {"name": "r²SCAN+U (U = 1 eV on V), from the harmonic vibrations at Γ and the Born charges, with those charges from Berry phases, and with the electronic permittivity in HSE06", "program": "dft", "known_error": "In our tests of r²SCAN on 200 measured infrared and Raman lines of 41 crystals, half of the frequencies were within 1.6% and nine in ten within 7%, soft ones worst, but no intensity was compared with a measurement; none of those tests was on a magnet."}, "notes": ["In our tests HSE06's electronic permittivity was 5% below the measured one in MnO, and 7 to 25% below PBEsol+U's in four oxides.", "By symmetry, the optical modes are 12Ag + 12Bg, seen in Raman spectra alone; and 14Au + 13Bu, seen in infrared spectra alone.", "Only a few kinds of bond are examined in naming a mode's motion, so it may also stretch others.", "The lines are at their harmonic, transverse frequencies. Stability away from Γ wasn't calculated. Intensities are areas, averaged over directions and for a mole of the formula as it's written. A relative one has the largest as 100, and is null where symmetry forbids the line. Brackets give the direction of the field that is absorbed. Only the main shares of the kinetic energy are given.", "The remaining notes are on the crystal's structure and ground state.", "r²SCAN+U can choose the wrong magnetic order, or give one to a crystal that really has none.", "A U can give moments to a compound with one d electron that really has none, as it does the metal SrVO₃, and VO₂, whose ions really pair."], "caution": "Some of these results are doubtful; see the notes after them.", "values": {"infrared_active_lines": 27, "strongest_line_cm-1": 1295, "its_intensity_km_per_mol": 5070, "total_intensity_km_per_mol": 18225, "highest_polar_longitudinal_frequency_cm-1": 1664, "lines": [{"frequency_cm-1": 56, "symmetry": "Ag", "relative_intensity": null, "raman_active": true, "kinetic_energy": "O 82%, C 18%", "motion": "shifts CO₃ groups"}, {"frequency_cm-1": 131, "symmetry": "Bu (⊥ b)", "relative_intensity": 0, "raman_active": false, "kinetic_energy": "O 64%, V 34%", "motion": "turns CO₃ groups"}, {"frequency_cm-1": 135, "symmetry": "Ag", "relative_intensity": null, "raman_active": true, "kinetic_energy": "O 92%"}, {"frequency_cm-1": 137, "symmetry": "Au (∥ b)", "relative_intensity": 0, "raman_active": false, "kinetic_energy": "O 62%, V 24%", "motion": "shifts CO₃ groups"}, {"frequency_cm-1": 168, "symmetry": "Au (∥ b)", "relative_intensity": 0, "raman_active": false, "kinetic_energy": "O 84%", "motion": "turns CO₃ groups"}, {"frequency_cm-1": 174, "symmetry": "Bg", "relative_intensity": null, "raman_active": true, "kinetic_energy": "O 97%", "motion": "turns CO₃ groups"}, {"frequency_cm-1": 197, "symmetry": "Bg", "relative_intensity": null, "raman_active": true, "kinetic_energy": "O 89%", "motion": "shifts CO₃ groups"}, {"frequency_cm-1": 202, "symmetry": "Au (∥ b)", "relative_intensity": 0, "raman_active": false, "kinetic_energy": "O 70%, V 24%"}, {"frequency_cm-1": 211, "symmetry": "Bu (⊥ b)", "relative_intensity": 8, "raman_active": false, "kinetic_energy": "O 65%, V 22%", "motion": "shifts CO₃ groups"}, {"frequency_cm-1": 248, "symmetry": "Bg", "relative_intensity": null, "raman_active": true, "kinetic_energy": "O 82%, C 18%", "motion": "shifts CO₃ groups"}, {"frequency_cm-1": 248, "symmetry": "Au (∥ b)", "relative_intensity": 0, "raman_active": false, "kinetic_energy": "O 49%, V 45%"}, {"frequency_cm-1": 248, "symmetry": "Bu (⊥ b)", "relative_intensity": 4, "raman_active": false, "kinetic_energy": "O 82%, V 15%", "motion": "turns CO₃ groups"}, {"frequency_cm-1": 253, "symmetry": "Ag", "relative_intensity": null, "raman_active": true, "kinetic_energy": "O 97%", "motion": "turns CO₃ groups"}, {"frequency_cm-1": 256, "symmetry": "Bu (⊥ b)", "relative_intensity": 7, "raman_active": false, "kinetic_energy": "O 77%, V 21%", "motion": "turns CO₃ groups"}, {"frequency_cm-1": 263, "symmetry": "Au (∥ b)", "relative_intensity": 8, "raman_active": false, "kinetic_energy": "O 49%, V 48%"}, {"frequency_cm-1": 272, "symmetry": "Bg", "relative_intensity": null, "raman_active": true, "kinetic_energy": "O 92%"}, {"frequency_cm-1": 315, "symmetry": "Ag", "relative_intensity": null, "raman_active": true, "kinetic_energy": "O 92%", "motion": "turns CO₃ groups"}, {"frequency_cm-1": 330, "symmetry": "Au (∥ b)", "relative_intensity": 0, "raman_active": false, "kinetic_energy": "O 77%, V 18%"}, {"frequency_cm-1": 336, "symmetry": "Bg", "relative_intensity": null, "raman_active": true, "kinetic_energy": "O 97%", "motion": "turns CO₃ groups"}, {"frequency_cm-1": 337, "symmetry": "Bu (⊥ b)", "relative_intensity": 24, "raman_active": false, "kinetic_energy": "V 49%, O 47%", "motion": "stretches V–O"}, {"frequency_cm-1": 363, "symmetry": "Ag", "relative_intensity": null, "raman_active": true, "kinetic_energy": "O 85%", "motion": "shifts CO₃ groups"}, {"frequency_cm-1": 367, "symmetry": "Bu (⊥ b)", "relative_intensity": 34, "raman_active": false, "kinetic_energy": "O 55%, V 39%", "motion": "stretches V–O"}, {"frequency_cm-1": 374, "symmetry": "Au (∥ b)", "relative_intensity": 9, "raman_active": false, "kinetic_energy": "O 66%, V 29%", "motion": "stretches V–O"}, {"frequency_cm-1": 404, "symmetry": "Ag", "relative_intensity": null, "raman_active": true, "kinetic_energy": "O 98%", "motion": "turns CO₃ groups"}, {"frequency_cm-1": 431, "symmetry": "Bg", "relative_intensity": null, "raman_active": true, "kinetic_energy": "O 84%, C 16%", "motion": "shifts CO₃ groups"}, {"frequency_cm-1": 484, "symmetry": "Au (∥ b)", "relative_intensity": 3, "raman_active": false, "kinetic_energy": "V 60%, O 39%", "motion": "stretches V–O"}, {"frequency_cm-1": 489, "symmetry": "Bu (⊥ b)", "relative_intensity": 3, "raman_active": false, "kinetic_energy": "V 51%, O 48%", "motion": "stretches V–O"}, {"frequency_cm-1": 685, "symmetry": "Bu (⊥ b)", "relative_intensity": 8, "raman_active": false, "kinetic_energy": "O 84%", "motion": "bends CO₃ groups"}, {"frequency_cm-1": 688, "symmetry": "Au (∥ b)", "relative_intensity": 2, "raman_active": false, "kinetic_energy": "O 85%", "motion": "bends CO₃ groups"}, {"frequency_cm-1": 689, "symmetry": "Ag", "relative_intensity": null, "raman_active": true, "kinetic_energy": "O 85%", "motion": "bends CO₃ groups"}, {"frequency_cm-1": 702, "symmetry": "Bg", "relative_intensity": null, "raman_active": true, "kinetic_energy": "O 82%, C 18%", "motion": "bends CO₃ groups"}, {"frequency_cm-1": 716, "symmetry": "Ag", "relative_intensity": null, "raman_active": true, "kinetic_energy": "O 91%", "motion": "bends CO₃ groups"}, {"frequency_cm-1": 723, "symmetry": "Bg", "relative_intensity": null, "raman_active": true, "kinetic_energy": "O 91%", "motion": "bends CO₃ groups"}, {"frequency_cm-1": 733, "symmetry": "Au (∥ b)", "relative_intensity": 0, "raman_active": false, "kinetic_energy": "O 90%", "motion": "bends CO₃ groups"}, {"frequency_cm-1": 743, "symmetry": "Bu (⊥ b)", "relative_intensity": 4, "raman_active": false, "kinetic_energy": "O 90%", "motion": "bends CO₃ groups"}, {"frequency_cm-1": 793, "symmetry": "Ag", "relative_intensity": null, "raman_active": true, "kinetic_energy": "C 75%, O 25%", "motion": "bends CO₃ groups"}, {"frequency_cm-1": 794, "symmetry": "Au (∥ b)", "relative_intensity": 5, "raman_active": false, "kinetic_energy": "C 75%, O 25%", "motion": "bends CO₃ groups"}, {"frequency_cm-1": 804, "symmetry": "Bu (⊥ b)", "relative_intensity": 0, "raman_active": false, "kinetic_energy": "C 72%, O 28%", "motion": "bends CO₃ groups"}, {"frequency_cm-1": 811, "symmetry": "Bg", "relative_intensity": null, "raman_active": true, "kinetic_energy": "C 72%, O 28%", "motion": "bends CO₃ groups"}, {"frequency_cm-1": 1127, "symmetry": "Bu (⊥ b)", "relative_intensity": 15, "raman_active": false, "kinetic_energy": "O 90%", "motion": "stretches C–O"}, {"frequency_cm-1": 1132, "symmetry": "Bg", "relative_intensity": null, "raman_active": true, "kinetic_energy": "O 94%", "motion": "stretches C–O"}, {"frequency_cm-1": 1141, "symmetry": "Au (∥ b)", "relative_intensity": 0, "raman_active": false, "kinetic_energy": "O 94%", "motion": "stretches C–O symmetrically"}, {"frequency_cm-1": 1144, "symmetry": "Ag", "relative_intensity": null, "raman_active": true, "kinetic_energy": "O 93%", "motion": "stretches C–O"}, {"frequency_cm-1": 1295, "symmetry": "Ag", "relative_intensity": null, "raman_active": true, "kinetic_energy": "C 68%, O 32%", "motion": "stretches C–O antisymmetrically"}, {"frequency_cm-1": 1295, "symmetry": "Bu (⊥ b)", "relative_intensity": 100, "raman_active": false, "kinetic_energy": "C 68%, O 30%", "motion": "stretches C–O antisymmetrically"}, {"frequency_cm-1": 1312, "symmetry": "Au (∥ b)", "relative_intensity": 18, "raman_active": false, "kinetic_energy": "C 71%, O 27%", "motion": "stretches C–O antisymmetrically"}, {"frequency_cm-1": 1360, "symmetry": "Bg", "relative_intensity": null, "raman_active": true, "kinetic_energy": "C 67%, O 33%", "motion": "stretches C–O antisymmetrically"}, {"frequency_cm-1": 1458, "symmetry": "Bu (⊥ b)", "relative_intensity": 92, "raman_active": false, "kinetic_energy": "C 72%, O 27%", "motion": "stretches C–O antisymmetrically"}, {"frequency_cm-1": 1481, "symmetry": "Ag", "relative_intensity": null, "raman_active": true, "kinetic_energy": "C 72%, O 28%", "motion": "stretches C–O antisymmetrically"}, {"frequency_cm-1": 1484, "symmetry": "Au (∥ b)", "relative_intensity": 13, "raman_active": false, "kinetic_energy": "C 73%, O 26%", "motion": "stretches C–O antisymmetrically"}, {"frequency_cm-1": 1584, "symmetry": "Bg", "relative_intensity": null, "raman_active": true, "kinetic_energy": "C 69%, O 31%", "motion": "stretches C–O antisymmetrically"}]}, "structure": {"cell": {"a": 4.556, "b": 5.454, "c": 9.163, "beta": 120.24}, "sites": [["V", "2a", 0, 0, 0], ["C", "4e", 0.331, 0.2306, 0.8251], ["O", "4e", 0.0717, 0.1941, 0.8376], ["O", "4e", 0.3093, 0.2043, 0.1863], ["O", "4e", 0.3654, 0.7021, 0.5449]], "relaxed_in": "r²SCAN+U (U = 1 eV on V)", "starting_structure": "a calculated one from the Alexandria database"}, "ground_state": {"method": "r²SCAN+U", "program": "dft", "energy_above_hull_meV_per_atom": 53, "magnetic_order": "ferromagnetic"}, "notes_on_the_results": {"notes": ["The second strongest line, at 1458 cm⁻¹, is 92% as strong as the strongest, so a small error could make them change places.", "The Born charges, as means over directions and each element's atoms, are 5.94 for V, 3.29 for C and −2.09 for O. A line's dipole needn't follow from the mean Born charges, since their principal values run from 4.58 to 7.11 for V, from 0.44 to 5.04 for C and from −4.77 to −0.45 for O."]}, "run_times": {"this_property": ["r²SCAN+U finite-difference Γ-point phonons with their ground state (18 atoms, 120 k-points, spin-polarised): 9.0 min on 16 vCPUs (Intel Xeon).", "r²SCAN+U single point with Berry-phase polarisation, 28 runs (18 atoms, 280 k-points, spin-polarised): 22 s to 1.8 min each on 16 vCPUs (Intel Xeon), summing to 27 min.", "HSE06 single point (18 atoms, 40 k-points, spin-polarised): 2.8 min on 16 vCPUs (Intel Xeon).", "HSE06 DFPT permittivity and Born charges with their ground state (18 atoms, 40 k-points, further k-points of its own for the field's response, spin-polarised): 2.8 min on 32 vCPUs (AMD EPYC).", "Together these used 12 vCPU-hours."]}}